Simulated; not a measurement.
{"material": "amorphous Ge₁₄Sb₁₄As₈Te₆₄", "nominal_atomic_percent": {"As": 8.0, "Ge": 14.0, "Sb": 14.0, "Te": 64.0}, "how_its_cells_were_made": "A learned potential (a NEP) cooled 6 melts of about 100 atoms (starting temperature 1200 K) at 0.7 K/ps, under 0.3 GPa, and another, PET-MAD, annealed them. VASP, in r²SCAN+rVV10 without spin, then relaxed each glass's atoms and volume at 0 K. The melts were cooled under a load, which was chosen to bring six trial glasses near their measured densities. So fast a quench leaves more disorder than a real glass has, and the composition may really crystallise or unmix.", "cell": "Number 4 of 6. One cell's values scatter about the glass's.", "atoms_in_the_cell": {"As": 8, "Ge": 14, "Sb": 14, "Te": 64}, "structure": {"method": "A learned potential's quench, last relaxed in r²SCAN+rVV10 by our DFT code.", "cubic_cell_side_angstrom": 15.091, "positions_angstrom": {"As": [[10.5, 7.19, 4.39], [2.98, 8.88, 10.11], [12.76, 6.71, 1.52], [5.83, 11.59, 4.28], [13.05, 0.16, 12.62], [13.35, 2.29, 0.58], [2.88, 1.16, 12.45], [14.19, 0.08, 14.81]], "Ge": [[1.83, 12.63, 13.83], [1.88, 9.61, 6.18], [8.07, 10.47, 4.12], [9.22, 12.62, 10.78], [6.44, 4.29, 2.8], [6.53, 2.52, 7.74], [11.76, 3.33, 4.35], [3.79, 7.42, 14.11], [3.13, 2.77, 5.19], [9.9, 4.21, 7.66], [11.75, 7.01, 12.97], [14.36, 0.06, 5.46], [1.64, 5.87, 6.46], [5.78, 4.73, 12.09]], "Sb": [[9.11, 13.42, 1.59], [3.26, 1.84, 9.82], [4.43, 7.01, 4.28], [14.49, 11.74, 7.65], [5.4, 11.9, 0.37], [10.64, 14.69, 13.53], [0.99, 13.15, 2.86], [4.57, 12.74, 11.06], [13.52, 12.71, 11.7], [4.46, 14.19, 7.18], [13.08, 7.85, 9.39], [0.14, 8.39, 13.16], [7.14, 10.81, 8.14], [9.1, 5.31, 10.95]], "Te": [[6.04, 0.21, 9.42], [0.91, 3.59, 9.4], [10.05, 12.11, 3.84], [3.51, 11.62, 8.73], [1.22, 7.76, 8.31], [2.73, 12.67, 4.98], [15.02, 3.89, 6.36], [6.48, 7.28, 11.91], [7.05, 11.27, 11.53], [7.61, 2.91, 11.78], [6.32, 13.63, 2.61], [10.43, 5.67, 2.21], [5.32, 7.92, 9.32], [2.88, 14.0, 0.7], [2.05, 9.79, 1.58], [12.26, 1.35, 6.24], [5.44, 1.32, 5.5], [10.87, 11.88, 12.77], [12.67, 8.39, 3.54], [8.12, 2.26, 15.08], [12.64, 13.58, 1.19], [4.39, 4.43, 9.94], [1.55, 7.18, 0.67], [8.1, 10.63, 0.12], [2.31, 6.87, 11.86], [6.96, 13.06, 6.29], [11.05, 0.49, 2.36], [14.71, 11.52, 14.54], [6.59, 5.8, 0.64], [3.55, 10.74, 12.98], [1.33, 7.47, 4.45], [12.69, 13.51, 9.04], [1.21, 3.16, 12.76], [11.31, 3.84, 9.83], [3.9, 3.67, 2.74], [1.41, 14.16, 11.68], [12.2, 8.7, 14.89], [8.93, 2.11, 6.53], [4.77, 9.29, 2.17], [12.12, 2.88, 13.35], [6.53, 13.88, 13.63], [8.05, 8.74, 2.15], [8.16, 2.29, 2.78], [8.5, 9.06, 6.27], [9.58, 0.11, 10.91], [11.68, 5.49, 6.17], [4.58, 9.03, 6.3], [7.94, 5.73, 8.39], [0.46, 0.83, 3.26], [14.6, 1.17, 9.29], [14.22, 4.27, 3.67], [9.87, 11.46, 8.57], [0.79, 3.2, 0.38], [10.63, 8.29, 10.95], [13.61, 12.63, 5.09], [14.55, 9.89, 10.66], [5.62, 1.12, 14.89], [1.09, 14.92, 7.41], [4.11, 4.99, 6.53], [14.0, 6.0, 12.2], [4.41, 4.7, 14.39], [7.26, 5.99, 4.58], [12.73, 9.55, 7.11], [10.4, 5.02, 14.07]]}}, "density": {"method": "The volume that VASP's r²SCAN+rVV10 gave after the learned potential's quench.", "known_error": "It was about 4% under the measured density in 32 chalcogenide glasses and films.", "g_per_cm3": 5.55}, "thermal_conductivity": {"method": "Calculated by the harmonic theory of Allen and Feldman, in r²SCAN+rVV10 without spin, by our plane-wave PAW DFT code. That relaxed the cell's atoms again at its volume, to 0.003 eV/Å, and found its force constants by perturbation theory, at 300 eV and Γ. They were interpolated to 4×4×4 wavevectors. The long-ranged forces of the Born charges are left out in this cell, and the levels there are smeared by 0.05 eV. A mode's diffusivity sums its couplings to the others by the heat flux, and we gave that sum's delta function a Gaussian's standard deviation of 0.27 meV, which is four spacings of the lower half of the modes. The modes have Bose–Einstein statistics, and the structure is frozen at every temperature. Anharmonicity, the long free paths of sound waves, any electrons' heat and a film's interfaces are left out.", "known_error": "It usually reads low, and it failed its check on changes. For about 35 chalcogenide glasses and films at room temperature, it gave a median of about 0.75 of the measured value, and 0.6 to 1.15 for eight in ten. Most bulk selenides read about 0.7, as did Ge₂Sb₂Te₅, the best-measured film, while one laboratory's films and two Te-rich glasses mostly read high. It followed the changes among bulk Ge–Ga–Se glasses, but among like tellurides it did worse than assuming none. Other temperatures are unchecked, and many such glasses soften or crystallise below 600 K.", "at_300_k_w_per_m_k": 0.14, "along_x_y_and_z_at_300_k_w_per_m_k": [0.137, 0.126, 0.156], "by_temperature_w_per_m_k": {"100 K": 0.132, "150 K": 0.137, "200 K": 0.138, "250 K": 0.139, "300 K": 0.14, "400 K": 0.14, "500 K": 0.14, "600 K": 0.141}, "notes_on_the_results": {"cautions": ["Its response to a field was very uneven, or off by over 10% by the program's estimate, so it was run again without the field."]}}, "run_times": ["r²SCAN+rVV10 relaxation, perturbation theory with a field and Allen–Feldman sums in our DFT code (100 atoms): 3,285 s on 16 vCPUs (AMD EPYC).", "r²SCAN+rVV10 relaxation, perturbation theory and Allen–Feldman sums in our DFT code (100 atoms): 2,923 s on 16 vCPUs (AMD EPYC)."]}